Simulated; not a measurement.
{"formula": "In7AlAs8", "space_group": "F-43m", "property": "electronic permittivity and Born charges", "method": {"name": "HSE06 perturbation theory, with the ions held, on the structure from r²SCAN+rVV10", "program": "dft", "known_error": "In our tests of HSE06 on 19 crystals without moments, the electronic permittivity was typically 2% from the measured one, and at worst 35% too low."}, "notes": ["The structure's stability wasn't tested in HSE06."], "caution": "Some of these results are doubtful; see the notes after them.", "structure": {"cell": {"a": 12.055}, "sites": [["In", "4a", 0, 0, 0], ["In", "24g", 0.0007, 0.25, 0.25], ["Al", "4b", 0.5, 0.5, 0.5], ["As", "16e", 0.3804, 0.3804, 0.3804], ["As", "16e", 0.875, 0.875, 0.875]], "relaxed_in": "r²SCAN+rVV10", "starting_structure": "an ordered model of a disordered alloy, made by putting other elements into a structure from the Materials Project or the Crystallography Open Database and relaxing it with the learned potential PET-OMat"}, "values": {"electronic_permittivity": null, "refractive_index": null, "principal_refractive_indices": null, "birefringence": null, "reflectance_below_the_gap": null, "electronic_polarisability_Å3_per_formula_unit": null, "electronic_permittivity_tensor": null, "born_charges_e": null}, "ground_state": {"method": "r²SCAN+rVV10", "program": "dft", "energy_above_hull_meV_per_atom": 8, "magnetic_order": "none"}, "notes_on_the_results": {"notes": ["The numbers that follow are only as calculated, and are too unsure to count as results. The response to a field didn't converge with the k-points of our usual mesh, and no finer one was run. The DFT code puts the error of ε∞ at 3.8.", "Electronic permittivity ε∞, with the ions held: 11.00. Well below the gap and above the vibrations, the mean gives a refractive index of 3.317.", "Born charges in e, as means over directions: In1 +2.49, In2 +2.55, Al +2.13, As1 −2.45, As2 −2.53.", "Where the gap without exact exchange is narrow or closed, as it is here, HSE06's electronic permittivity can be far off.", "The remaining notes are on the crystal's structure and ground state.", "In r²SCAN+rVV10, a gap as narrow as this crystal's is often half the real one, or less."]}, "run_times": {"this_property": ["HSE06 single point (16 atoms, 3×3×3 k-mesh): 32 s on 16 vCPUs (AMD EPYC).", "HSE06 DFPT permittivity and Born charges with their ground state (16 atoms, 3×3×3 k-mesh, 6×6×6 k-mesh for the field's response in a reduced basis, 2×2×2 k-mesh for the exact exchange in that response): 15 min on 32 vCPUs (AMD EPYC).", "Together these used 7.9 vCPU-hours."]}}